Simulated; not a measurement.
{"property": "core-level binding energies and their shifts (XPS)", "surface": "α-cristobalite SiO₂(101) with 4.9 single silanols per nm²", "species": "What this step leaves on the surface.", "step": "Hydrogen abstraction by a radical, on α-cristobalite SiO₂(101) with 4.9 single silanols per nm²: first VO(OiPr)₃ binds at O–H and loses OiPr as iPrOH; and in this step the radical H takes a hydrogen from the grafted group's OiPr", "equation": "O–VO(OiPr)₂* + H → O–VO(OiPr)(OCMe₂)* + H₂", "notation": "A star marks what is bound to the surface. The atoms before a grafted atom count the surface's hydrogens that its ligands have taken, and it may be bonded to more. OiPr is isopropoxo.", "molecules": ["VO(OiPr)₃, triisopropoxooxovanadium", "H, hydrogen atom"], "series": ["Core levels after a step on α-cristobalite SiO₂(101) with 4.9 single silanols per nm²: first VO(OiPr)₃ binds at O–H and loses OiPr as iPrOH; and in this step the radical R takes a hydrogen from the grafted group's OiPr, changing the radical R"], "slab": "The slab was cut from the bulk crystal, with two sheets of tetrahedra. Its lowest layers are held at the bulk's places, and their cut bonds are capped with H. Its top was annealed with the learned potential PET-MAD-S 1.6, and r²SCAN+rVV10 then chose among several forms. Here its cell has 67 O, 32 Si, 28 H, V and 6 C in all, on 1.63 nm², which makes 0.61 of the added species per nm².", "definition": "A binding energy is the energy that takes one electron out of that atom's core shell, with the other electrons relaxed and the nuclei held, as in the main line of an X-ray photoelectron spectrum (XPS). It counts from the clean face's vacuum level, with the substrate's own lines held where they are on the clean face, as spectra are aligned in practice. A measured spectrum counts from the sample's Fermi level, and so lies several eV lower, so it's the distances between the lines here, the substrate's included, that compare with one. A shift is this line less the other, so that a positive one is a higher binding energy. Its initial-state part is the change in the depth of the shell's Kohn–Sham level without a hole, and its final-state part is the rest, which is negative where the hole is better screened. Satellites, multiplets and vibrations are left out.", "method": "Plane-wave PAW DFT in VASP 6.6.1, in r²SCAN, HSE06 and PBEsol, all on that one structure, with a cutoff of 450 eV, real-space projectors, Gaussian smearing of 0.05 eV, the Γ point, and the Coulomb kernel cut off across the vacuum. The PAW files are O, Si_GW, H, V_sv and C. Each energy is the difference of two self-consistent total energies, with and without the hole (ΔSCF). The hole is spherical and has no spin, and the rest of the core is frozen. The runs are spin-polarised, with the total moment held at 1 μB. The electron leaves the slab. Our own classical correction turns the thin slab, with a hole in every cell, into a thick solid with one hole. It treats the hole as a charge in a layered dielectric (after Komsa and Pasquarello, Phys. Rev. Lett. 110, 095505, 2013), whose permittivity is the slab's own answer to a field in r²SCAN. With a hole the bands' fillings are held, with few or no empty bands, so VASP's warnings of too few bands and of their order are expected. The energy is minimised until a step gains under 3 meV, or for at most 21 steps (twice, if those still gain over 30), in PBEsol from the ground state's orbitals, and then in each other functional from the last one's. That aims at the state which grows out of the ground state, though where the hole pulls an empty level down, electrons can drift into it. Charges are Bader's, from critic2, and count the hole's own. They're only a rough guide to a shift, since a hole makes its atom's basin swell, and the border between two atoms of one element moves easily. So a species' gain of Bader electrons overstates what the hole draws from the slab, most of all where its atom is bonded to the surface. A bond here is a distance within about 0.4 Å of the sum of two covalent radii.", "scale": "The calculation gives only differences, so each functional is made to match one measured line of each element, which no shift depends on: V 2p3/2 at 512.1 eV from the Fermi level in vanadium (as given by the X-Ray Data Booklet), with HSE06 made to match r²SCAN on VOCl3 gas instead; O 1s at 539.9 eV in H2O gas (as given by Ozaki et al., 2016); C 1s at 290.84 eV in CH4 gas (as given by Wang and Chong, 2025); Si 2p3/2 at 107.1 eV in SiH4 gas (our estimate from the 107.3 eV that Ozaki et al., 2016 give for Si 2p, which we take for the doublet's centre). ", "known_errors": "Our lab check was on OH, water and small molecules on oxides, half of them on TiO₂. r²SCAN missed 14 measured shifts between two lines of one element in one sample by 0.30 eV on average, or 11% of their mean size (HSE06 by 0.31 eV and PBEsol by 0.29 eV), and by 1.1 at most, and had the right sign in 14 of the 14 of 0.2 eV or more. It missed 4 distances between lines of unlike elements by 0.34 eV on average, or 0.16% (HSE06 by 0.26 eV and PBEsol by 0.53 eV), and by 0.5 at most. That met our own marks. It had no case like this one, with such a species on this sort of substrate, so these values' errors may be larger. A transition metal's own line in a compound is less sure: r²SCAN missed 6 measured shifts of Ti, Cr, Fe and Co between gases by 0.45 eV on average, or 18% (HSE06 by 0.30 eV). The scale of V is set in a metallic crystal, and carries over to other materials less well. On such scales r²SCAN's binding energies of gases were off from measurements by -0.1 to +0.1 eV for Sn, -1.2 to -0.3 eV for Ti, -1.1 to -0.3 eV for Cr, +0.3 to +0.4 eV for Fe and +0.2 to +0.9 eV for Co (at most 0.3%), and no other element was tested. A distance between such a line and another element's has that error too, and shifts between like compounds should be surer. On the molecules by which we chose the PAW files, r²SCAN's shifts differed on average from those of all-electron PySCF, whose whole core relaxes, by 0.21 eV for V (5%; 2 molecules; 0.01 eV in the final-state part alone), 0.03 eV for O (2%; 8 molecules; 0.05 eV in the final-state part alone), 0.05 eV for C (1%; 10 molecules; 0.03 eV in the final-state part alone) and 0.18 eV for Si (7%; 6 molecules; 0.11 eV in the final-state part alone). In tests on a few insulators and semiconductors, a line moved by 0.03 eV on average and 0.16 at most with the holes twice as far apart, at the same coverage (21 holes, in PBEsol); by 0.03 eV on average and 0.10 at most with a thicker slab (9 holes, in PBEsol); by 0.01 eV on average and 0.08 at most with a finer k-mesh (15 holes, in PBEsol); by 0.03 eV on average and 0.13 at most with a cutoff of 600 eV and exact projectors (9 holes, in r²SCAN). Between our thin slabs of one compound, the distance of the substrate's own lines from each other varies by up to about 0.4 eV (0.7 in SrTiO₃). No shift of a surface species from a free molecule was checked against measurements, and such a one also has the error of the face's vacuum level. The lines are for this coverage, and include the field of the species in the other cells. In three PBEsol tests outside metals, a quarter of the coverage moved a line by 0.14 to 0.37 eV, or 14 to 27% of the species' change to the vacuum level. A line also depends on its structure: bonds 0.02 Å shorter moved one molecule's Hf 4f by 0.22 eV.", "substrate": {"about": "Its own lines are of a hole on one atom near the clean slab's middle, which is only 4 Å under its outermost atoms, moved by their initial-state shifts to the mean of that element's atoms there.", "binding_energy_eV": {"Si 2p3/2": {"r²SCAN": 108.64, "HSE06": 108.69, "PBEsol": 108.4}, "O 1s": {"r²SCAN": 537.97, "HSE06": 537.95, "PBEsol": 537.94}}, "electronic_permittivity_in_the_slab's_middle_in_r²SCAN": 2.2, "change_of_the_vacuum_level_from_the_clean_face's_in_r²SCAN_eV": -0.38}, "lines": [{"line": "V 2p3/2", "atom": "V1", "which_is": "V in C6H13O3V, bonded to 3 O, and to 2 O of the surface", "atoms_like_it_with_itself": 1, "bond_lengths_ang": {"O": [1.59, 1.85, 2.05], "surface O": [1.88, 2.28]}, "height_over_the_clean_face's_outermost_heavy_atom_ang": 1.1, "doubt": "The atom has a moment, so its measured line is split by the hole's spin, and this is only about the mean of those parts.", "binding_energy_eV": {"r²SCAN": 521.24, "HSE06": 521.22, "PBEsol": 520.83}, "shifts": [{"from": "free VO(OiPr)3's V bonded to 4 O", "eV": {"r²SCAN": -1.09, "HSE06": -1.28, "PBEsol": -1.05}, "initial-state_part_in_r²SCAN_eV": -1.02, "final-state_part_in_r²SCAN_eV": -0.07}], "in_r²SCAN": {"bader_charge_without_and_with_the_hole_e": [2.05, 1.89], "species'_gain_of_bader_electrons_with_the_hole": 0.31, "moment_without_and_with_the_hole_muB": [0.99, 1.15], "correction_for_the_hole's_images_already_included_eV": 2.2}}, {"line": "O 1s", "atom": "O2", "which_is": "O in C6H13O3V, bonded to C and V", "atoms_like_it_with_itself": 1, "bond_lengths_ang": {"C": [1.43], "V": [1.85]}, "hydrogen_bonds": ["accepted from O, 1.67 Å from the H"], "height_over_the_clean_face's_outermost_heavy_atom_ang": 1.3, "binding_energy_eV": {"r²SCAN": 536.26, "HSE06": 536.21, "PBEsol": 536.42}, "shifts": [{"from": "the substrate's own line", "eV": {"r²SCAN": -1.72, "HSE06": -1.74, "PBEsol": -1.52}, "initial-state_part_in_r²SCAN_eV": -0.82, "final-state_part_in_r²SCAN_eV": -0.9}, {"from": "free VO(OiPr)3's O bonded to C and V", "eV": {"r²SCAN": -0.56, "HSE06": -0.63, "PBEsol": -0.51}, "initial-state_part_in_r²SCAN_eV": -0.14, "final-state_part_in_r²SCAN_eV": -0.42}], "in_r²SCAN": {"bader_charge_without_and_with_the_hole_e": [-1.17, -0.71], "species'_gain_of_bader_electrons_with_the_hole": 0.18, "correction_for_the_hole's_images_already_included_eV": 2.21}}, {"line": "O 1s", "atom": "O3", "which_is": "O in C6H13O3V, bonded to C and V", "atoms_like_it_with_itself": 1, "bond_lengths_ang": {"C": [1.23], "V": [2.05]}, "height_over_the_clean_face's_outermost_heavy_atom_ang": 2.0, "doubt": "Its energy was slow to settle, probably as electrons drifted into a level that the hole pulls down. So every functional's value may include some or all of that transfer, and a measured line may be split, or lie higher. ", "binding_energy_eV": {"r²SCAN": 538.19, "HSE06": 538.62, "PBEsol": 538.05}, "shifts": [{"from": "the substrate's own line", "eV": {"r²SCAN": 0.22, "HSE06": 0.67, "PBEsol": 0.11}, "initial-state_part_in_r²SCAN_eV": 0.88, "final-state_part_in_r²SCAN_eV": -0.66}, {"from": "free VO(OiPr)3's O bonded to C and V", "eV": {"r²SCAN": 1.37, "HSE06": 1.77, "PBEsol": 1.12}, "initial-state_part_in_r²SCAN_eV": 1.56, "final-state_part_in_r²SCAN_eV": -0.19}], "in_r²SCAN": {"bader_charge_without_and_with_the_hole_e": [-1.17, -0.73], "species'_gain_of_bader_electrons_with_the_hole": 0.2, "correction_for_the_hole's_images_already_included_eV": 2.21}}, {"line": "C 1s", "atom": "C4", "which_is": "C in C6H13O3V, bonded to O and 2 C", "atoms_like_it_with_itself": 1, "bond_lengths_ang": {"O": [1.23], "C": [1.49, 1.49]}, "height_over_the_clean_face's_outermost_heavy_atom_ang": 2.0, "rerun": "One of its first runs failed, stalled or didn't settle. So r²SCAN and HSE06 were run again from r²SCAN's own ground state, and those are the values here. PBEsol's correction for the images takes the new dipole too. At first r²SCAN gave 292.44 eV.", "doubt": "Its energy was slow to settle, probably as electrons drifted into a level that the hole pulls down. So every functional's value may include some or all of that transfer, and a measured line may be split, or lie higher. ", "binding_energy_eV": {"r²SCAN": 292.45, "HSE06": 293.13, "PBEsol": 292.16}, "shifts": [{"from": "free VO(OiPr)3's C bonded to H, O and 2 C", "eV": {"r²SCAN": 0.5, "HSE06": 1.1, "PBEsol": 0.18}, "initial-state_part_in_r²SCAN_eV": 2.44, "final-state_part_in_r²SCAN_eV": -1.94}], "in_r²SCAN": {"bader_charge_without_and_with_the_hole_e": [0.92, -0.17], "species'_gain_of_bader_electrons_with_the_hole": 0.25, "moment_without_and_with_the_hole_muB": [0.02, 0.39], "correction_for_the_hole's_images_already_included_eV": 2.19}}, {"line": "O 1s", "atom": "O5", "which_is": "O in C6H13O3V, bonded to V", "atoms_like_it_with_itself": 1, "bond_lengths_ang": {"V": [1.59]}, "height_over_the_clean_face's_outermost_heavy_atom_ang": 2.1, "binding_energy_eV": {"r²SCAN": 535.7, "HSE06": 535.75, "PBEsol": 535.83}, "shifts": [{"from": "the substrate's own line", "eV": {"r²SCAN": -2.27, "HSE06": -2.2, "PBEsol": -2.11}, "initial-state_part_in_r²SCAN_eV": -0.9, "final-state_part_in_r²SCAN_eV": -1.37}, {"from": "free VO(OiPr)3's O bonded to V", "eV": {"r²SCAN": -0.72, "HSE06": -0.78, "PBEsol": -0.73}, "initial-state_part_in_r²SCAN_eV": -0.23, "final-state_part_in_r²SCAN_eV": -0.49}], "in_r²SCAN": {"bader_charge_without_and_with_the_hole_e": [-0.85, -0.53], "species'_gain_of_bader_electrons_with_the_hole": 0.22, "moment_without_and_with_the_hole_muB": [-0.11, -0.02], "correction_for_the_hole's_images_already_included_eV": 2.2}}, {"line": "C 1s", "atom": "C6", "which_is": "C in C6H13O3V, bonded to H, O and 2 C", "atoms_like_it_with_itself": 1, "bond_lengths_ang": {"H": [1.1], "O": [1.43], "C": [1.52, 1.52]}, "height_over_the_clean_face's_outermost_heavy_atom_ang": 2.0, "binding_energy_eV": {"r²SCAN": 291.5, "HSE06": 291.55, "PBEsol": 291.54}, "shifts": [{"from": "free VO(OiPr)3's C bonded to H, O and 2 C", "eV": {"r²SCAN": -0.45, "HSE06": -0.48, "PBEsol": -0.45}, "initial-state_part_in_r²SCAN_eV": 0.08, "final-state_part_in_r²SCAN_eV": -0.53}], "in_r²SCAN": {"bader_charge_without_and_with_the_hole_e": [0.56, -0.55], "species'_gain_of_bader_electrons_with_the_hole": 0.11, "correction_for_the_hole's_images_already_included_eV": 2.26}}, {"line": "C 1s", "atom": "C7", "which_is": "C in C6H13O3V, bonded to 3 H and C", "atoms_like_it_with_itself": 2, "bond_lengths_ang": {"H": [1.09, 1.09, 1.09], "C": [1.52]}, "height_over_the_clean_face's_outermost_heavy_atom_ang": 1.3, "binding_energy_eV": {"r²SCAN": 289.78, "HSE06": 289.78, "PBEsol": 289.78}, "shifts": [{"from": "free VO(OiPr)3's C bonded to 3 H and C", "eV": {"r²SCAN": -0.53, "HSE06": -0.56, "PBEsol": -0.55}, "initial-state_part_in_r²SCAN_eV": 0.11, "final-state_part_in_r²SCAN_eV": -0.64}], "in_r²SCAN": {"bader_charge_without_and_with_the_hole_e": [-0.04, -1.09], "species'_gain_of_bader_electrons_with_the_hole": 0.07, "range_of_the_like_atoms'_initial-state_shifts_from_this_one_eV": [0.0, 0.07], "correction_for_the_hole's_images_already_included_eV": 2.21}}, {"line": "C 1s", "atom": "C8", "which_is": "C in C6H13O3V, bonded to 3 H and C", "atoms_like_it_with_itself": 2, "bond_lengths_ang": {"H": [1.09, 1.09, 1.1], "C": [1.49]}, "height_over_the_clean_face's_outermost_heavy_atom_ang": 1.7, "doubt": "Its energy was slow to settle, probably as electrons drifted into a level that the hole pulls down. So every functional's value may include some or all of that transfer, and a measured line may be split, or lie higher. ", "binding_energy_eV": {"r²SCAN": 290.88, "HSE06": 291.07, "PBEsol": 290.67}, "shifts": [{"from": "free VO(OiPr)3's C bonded to 3 H and C", "eV": {"r²SCAN": 0.57, "HSE06": 0.73, "PBEsol": 0.34}, "initial-state_part_in_r²SCAN_eV": 1.17, "final-state_part_in_r²SCAN_eV": -0.6}], "in_r²SCAN": {"bader_charge_without_and_with_the_hole_e": [-0.03, -1.14], "species'_gain_of_bader_electrons_with_the_hole": 0.1, "range_of_the_like_atoms'_initial-state_shifts_from_this_one_eV": [0.0, 0.16], "correction_for_the_hole's_images_already_included_eV": 2.22}}, {"line": "O 1s", "atom": "O9", "which_is": "surface O bonded to H and Si, and to V of the species", "atoms_like_it_with_itself": 1, "bond_lengths_ang": {"H": [0.97], "Si": [1.66], "species V": [2.28]}, "height_over_the_clean_face's_outermost_heavy_atom_ang": 0.0, "binding_energy_eV": {"r²SCAN": 539.08, "HSE06": 539.11, "PBEsol": 539.0}, "shifts": [{"from": "the substrate's own line", "eV": {"r²SCAN": 1.11, "HSE06": 1.16, "PBEsol": 1.06}, "initial-state_part_in_r²SCAN_eV": 0.89, "final-state_part_in_r²SCAN_eV": 0.22}], "in_r²SCAN": {"bader_charge_without_and_with_the_hole_e": [-1.47, -0.9], "correction_for_the_hole's_images_already_included_eV": 2.07}}, {"line": "O 1s", "atom": "O10", "which_is": "surface O bonded to Si, and to V of the species", "atoms_like_it_with_itself": 1, "bond_lengths_ang": {"Si": [1.58], "species V": [1.88]}, "height_over_the_clean_face's_outermost_heavy_atom_ang": -0.4, "binding_energy_eV": {"r²SCAN": 536.06, "HSE06": 536.06, "PBEsol": 536.11}, "shifts": [{"from": "the substrate's own line", "eV": {"r²SCAN": -1.91, "HSE06": -1.89, "PBEsol": -1.83}, "initial-state_part_in_r²SCAN_eV": -1.25, "final-state_part_in_r²SCAN_eV": -0.66}], "in_r²SCAN": {"bader_charge_without_and_with_the_hole_e": [-1.47, -0.85], "correction_for_the_hole's_images_already_included_eV": 2.06}}], "agreement_of_the_functionals": {"shifts_whose_sign_they_agree_on": 13, "shifts_whose_sign_they_disagree_on": 0, "their_mean_span": "0.27 eV, or 27% of the shifts' mean size"}, "clean_face's_top_atoms'_binding_energies_in_r²SCAN_eV": ["O bonded to H and Si, 0.3 Å deep: 538.52", "O bonded to 2 Si, 1.3 Å deep: 538.13", "O bonded to 2 Si, 1.9 Å deep: 538.04", "O bonded to 2 Si, 2.9 Å deep: 537.98"], "structure": {"about": "In Å, with z along the outward normal. The atoms with lines are numbered, and the rest of the species and the slab's nearest atoms follow.", "cell_ang": [[12.857, 0.0, 0.0], [-2.052, 12.692, 0.0], [0.0, 0.0, 23.0]], "atoms": ["V1 0.00 0.00 0.00", "O2 0.37 1.80 0.21", "O3 -1.85 0.30 0.83", "C4 -2.83 -0.46 0.84", "O5 0.53 -1.16 0.95", "C6 1.44 2.42 0.92", "C7 1.89 3.65 0.16", "C8 -2.72 -1.92 0.56", "O9 1.99 -0.13 -1.09", "O10 -0.99 -0.45 -1.53", "C -4.18 0.10 1.10", "H -3.33 -2.49 1.26", "H -3.14 -2.10 -0.44", "H -1.69 -2.26 0.58", "H -4.79 -0.04 0.20", "H -4.12 1.16 1.33", "H -4.68 -0.45 1.90", "C 0.98 2.74 2.33", "H 1.79 3.19 2.91", "H 0.66 1.83 2.84", "H 0.14 3.44 2.30", "H 2.27 1.70 0.96", "H 2.75 4.12 0.66", "H 2.19 3.39 -0.86", "H 1.08 4.38 0.10", "H 2.30 -1.03 -0.90", "Si -1.29 -1.08 -2.94", "Si 2.42 0.55 -2.54", "H -0.87 2.68 -0.50", "O 1.14 1.43 -2.94", "O -0.83 -0.02 -4.09", "O -0.47 -2.47 -3.13", "O 2.69 -0.63 -3.61", "O -1.60 3.11 -1.02", "O -2.85 -1.50 -3.18", "O 3.72 1.51 -2.42", "O 2.53 4.89 -3.14", "O 0.00 4.74 -2.44", "H -3.84 2.70 -1.11", "O -5.37 -1.68 -2.44", "O -4.77 2.68 -1.38", "O 4.29 5.97 -1.43", "Si -0.07 1.40 -4.02", "Si 4.07 5.26 -2.89", "O -4.23 0.67 -3.03", "Si -4.32 -0.89 -3.41", "O 4.88 3.87 -2.96", "Si 1.05 5.50 -3.38", "O 2.56 -3.55 -1.44"]}, "run_times": ["the ground state of a slab in VASP, in PBEsol and then r²SCAN and then HSE06, with its answer to a field (134 atoms): 2,606 s on 16 vCPUs (AMD EPYC).", "a core hole of a slab in VASP, in PBEsol and then r²SCAN and then HSE06, 10 runs (134 atoms): 1,441 to 3,249 s each on 16 vCPUs (AMD EPYC, Intel Xeon).", "a core hole of a slab in VASP, in r²SCAN and then HSE06 (134 atoms): 2,385 s on 16 vCPUs (Intel Xeon)."]}